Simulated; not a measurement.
{"formula": "Cs2Ag2TiS4", "space_group": "P4_2/mcm", "property": "relaxed structure and ground state", "method": {"name": "LDA", "program": "dft", "in_general": "The crystal is relaxed with density functional theory in a plane-wave PAW code, using LDA, the local density approximation, with spin. DFT starts from a learned potential's guess (PET-MAD or PET-OMat) where that lies near the starting structure, and from the starting structure too where the guess goes far. A few collinear magnetic orders are tried wherever a moment survives, and the relaxation keeps the starting symmetry unless such an order lowers it. All this is at 0 K, for perfectly ordered crystals, without zero-point energy, spin–orbit coupling, a Hubbard U or long-range dispersion forces.", "caveats": ["Its PAW files were made for PBE, and in tests two programs' LDA formation energies typically differed by 0.01 eV per atom, and by 0.02 in oxides."]}, "values": {"volume_Å3_per_atom": 25.24, "density_g_per_cm3": 4.81, "formation_energy_eV_per_atom": -1.082, "band_gap_eV": 1.35, "least_direct_gap_eV": 1.81, "magnetic_order": "none"}, "structure": {"cell": {"a": 5.835, "c": 13.342}, "sites": [["Cs", "4i", 0.2702, 0.2702, 0], ["Ag", "4e", 0, 0.5, 0.25], ["Ti", "2b", 0, 0, 0.25], ["S", "8o", 0.2199, 0.2199, 0.3522]], "relaxed_in": "LDA", "starting_structure": "a measured one from the Crystallography Open Database", "before_relaxation": {"space_group": "P4_2/mcm", "cell": {"a": 6.024, "c": 13.566}, "sites": [["Cs", "4i", 0.2714, 0.2714, 0], ["Ag", "4e", 0, 0.5, 0.25], ["Ti", "2b", 0, 0, 0.25], ["S", "8o", 0.2148, 0.2148, 0.3519]]}}, "measured": ["Measured at 153 K: a = 6.024 Å and c = 13.566 Å (Huang and Ibers, Inorganic Chemistry, 2001; COD 4319682). The relaxed volume is 7.7% smaller. In the measured cell, the relaxed fractional coordinates put every atom within 0.05 Å of its measured place."], "notes_on_the_results": {"notes": ["Relaxed Cs₂Ag₂TiS₄: space group P4_2/mcm, 18 atoms in the primitive cell, 25.24 Å³ per atom, 4.81 g/cm³", "Neighbours: Cs has 8 S (4 at 3.49 and 4 at 3.58 Å) [CsS₈ cube]. Ag has 4 S at 2.49 Å and 2 Ti at 2.92 Å [AgS₄ tetrahedron, angles 98 to 118°]. Ti has 4 S at 2.27 Å and 4 Ag at 2.92 Å [TiS₄ tetrahedron]. S has 1 Ti at 2.27 Å, 2 Ag at 2.49 Å and 4 Cs (2 at 3.49 and 2 at 3.58 Å). The shortest Cs–Cs distance is 3.79 Å and Cs–Ag 3.93 Å.", "Formation energy: −1.082 eV per atom, from bcc Cs (space group Im-3m), fcc Ag (space group Fm-3m), ω-Ti (space group P6/mmm; LDA puts this form 24 meV per atom lower than hcp Ti) and orthorhombic S₈ (space group Fddd).", "Magnetism: no moments survive from a start with parallel spins.", "Band gap (LDA): 1.35 eV, indirect, from M to Γ. The least direct gap is 1.81 eV, at M."]}, "run_times": {"this_calculation": ["LDA single point, 2 runs (18 atoms): 11 s (18 k-points, spin-polarised) and 11 s (100 k-points) on 4 vCPUs (AMD EPYC).", "LDA relaxation (18 atoms, 18 k-points, 6 steps): 9 s on 4 vCPUs (AMD EPYC).", "LDA single point with band energies (18 atoms, 18 k-points, bands at 55 k-points): 30 s on 16 vCPUs (Intel Xeon).", "LDA single point with band energies (18 atoms, 18 k-points, bands at 23 k-points): 8 s on 4 vCPUs (AMD EPYC).", "Together these used 11 vCPU-minutes."]}}